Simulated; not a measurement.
{"formula": "Bi3In5S12", "space_group": "C2/m", "property": "surface energy and band edges", "of": {"face": "(1 0 -1)", "termination": "S, with S at 0.38 Å and In at 0.50 Å beneath it as cut"}, "method": {"name": "r²SCAN on a slab", "program": "dft", "known_error": "In our r²SCAN tests on ten faces, ionisation energies were 0.8 eV too low on average and up to 1.7 (MgO and ZnO), and seven faces' affinities 0.4 eV off on average and up to 1.2; the surface energy is untested."}, "notes": ["The band edges are the crystal's own, and leave out the face's states in the gap.", "The slab is bare and stoichiometric. A learned potential (PET-OMat) chose its cut and starting positions, from which r²SCAN relaxed it, with its middle held. A reconstruction may have been missed.", "The remaining notes are on the crystal's structure and ground state.", "With spin–orbit coupling a gap in r²SCAN is usually too narrow, so it needn't be nearer the real one than the gap without."], "caution": "Some of these results are doubtful; see the notes after them.", "values": {"surface_energy_J_per_m2": 0.39, "ionisation_energy_eV": 6.13, "electron_affinity_eV": 4.49, "gap_at_face_eV": 0.58, "filled_surface_states_above_valence_top_eV": 0.68, "empty_surface_states_below_conduction_bottom_eV": 0.39, "tensile_surface_stress_averaged_over_directions_N_per_m": 0.2, "outer_atoms_move_out_from_slab_middle_A": {"S": -0.13}}, "structure": {"cell": {"a": 33.423, "b": 3.892, "c": 14.464, "beta": 90.36}, "sites": [["Bi", "4i", 0.1344, 0, 0.4855], ["Bi", "4i", 0.3228, 0, 0.7699], ["Bi", "4i", 0.447, 0, 0.2902], ["In", "2a", 0, 0, 0], ["In", "2c", 0, 0, 0.5], ["In", "4i", 0.0698, 0, 0.22], ["In", "4i", 0.2179, 0, 0.9161], ["In", "4i", 0.3264, 0, 0.2799], ["In", "4i", 0.4022, 0, 0.0059], ["S", "4i", 0.0057, 0, 0.3187], ["S", "4i", 0.0621, 0, 0.9013], ["S", "4i", 0.1144, 0, 0.6816], ["S", "4i", 0.1251, 0, 0.1028], ["S", "4i", 0.193, 0, 0.3482], ["S", "4i", 0.2217, 0, 0.7372], ["S", "4i", 0.2277, 0, 0.0902], ["S", "4i", 0.3185, 0, 0.4591], ["S", "4i", 0.3376, 0, 0.1016], ["S", "4i", 0.397, 0, 0.6897], ["S", "4i", 0.4472, 0, 0.4729], ["S", "4i", 0.4661, 0, 0.8947]], "relaxed_in": "r²SCAN", "starting_structure": "a calculated one from the Materials Project", "slab": {"atoms": 120, "thickness_A": 20.0, "surface_cell": {"a": 3.89, "b": 36.33, "gamma": 90.0}}}, "ground_state": {"method": "r²SCAN", "program": "dft", "energy_above_hull_meV_per_atom": 10, "magnetic_order": "none"}, "notes_on_the_results": {"notes": ["A calculation of the band edges in HSE06 failed.", "The surface stress isn't converged with thickness: a thinner slab gives 0.4 N/m.", "The cut breaks 4.2 In–S (2.54 to 2.58 Å) and 1.4 Bi–S (2.80 Å) bonds per nm², besides 5.7 Bi–S (3.36 to 3.40 Å) contacts, for the two new faces together.", "The values leave out spin–orbit coupling, which takes the crystal's gap from 1.65 to 1.53 eV, and can move both band edges.", "The remaining notes are on the crystal's structure and ground state.", "The ground state's band edges weren't searched for again with spin–orbit coupling, so its gap with that may be too wide.", "Spin–orbit coupling narrows the gap in r²SCAN little, if at all. In our tests on such compounds of Pb, Bi or Po, that gap was typically 20 to 30% narrower than HSE06's, which may itself be too wide."]}, "run_times": {"this_property": ["The learned potential PET-OMat, first guess at the structure, which DFT may not use (40 atoms): 9 s on 4 vCPUs (AMD EPYC).", "The learned potential PET-OMat, screening and relaxations of candidate slabs, 4 runs (at most 128 atoms): from 98 s (1 face) to 7.9 min (12 faces) on 16 vCPUs (AMD EPYC), summing to 17 min.", "r²SCAN relaxation in a fixed cell, 6 runs (cell with vacuum): from 26 s (40 atoms, 10 k-points, 6 steps) to 2.5 min (160 atoms, 3 k-points, 9 steps) on 16 vCPUs, summing to 8.2 min.", "r²SCAN single point, 22 runs: from 17 s (40 atoms, 18 k-points) to 13 min (160 atoms, 21 k-points, cell with vacuum) on 16 vCPUs (AMD EPYC), summing to 43 min.", "r²SCAN single point (40 atoms, 4 k-points, cell with vacuum): 21 s on 4 vCPUs (AMD EPYC).", "r²SCAN single point with band energies, 4 runs: from 19 s (40 atoms, 20 k-points, bands at 1 k-point) to 3.8 min (160 atoms, 3 k-points, bands at 11 k-points, cell with vacuum) on 16 vCPUs (AMD EPYC), summing to 9.4 min.", "HSE06 single point with band energies (40 atoms, 10 k-points, bands at 4 k-points): 73 s on 32 vCPUs (AMD EPYC).", "HSE06 single point (40 atoms, 4 k-points, cell with vacuum): 8.0 min on 16 vCPUs (AMD EPYC).", "HSE06 single point (80 atoms, 2 k-points, cell with vacuum): 1.9 h on 32 vCPUs (Intel Xeon).", "HSE06 single point, unfinished (80 atoms, 5 k-points, cell with vacuum): 5.0 h on 32 vCPUs (Intel Xeon).", "Together these used 245 vCPU-hours.", "These runs were for 6 cuts of its faces together."]}}